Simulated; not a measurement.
{"material": "LaIr₅ on c-BN(001)", "family": "contacts to nitride semiconductors", "design": {"semiconductor": "c-BN", "face": "(001)", "contact": "LaIr5"}, "name": "LaIr₅ on c-BN(001)", "semiconductor": "c-BN", "semiconductor_face": "(001)", "contact": "LaIr5", "contact_structure": "relaxed from COD 1523280", "contact_space_group": "P6/mmm", "spin": "none, so any magnetic order is left out", "terminating_element": null, "segregated_element": null, "method": "Periodic cells of alternating semiconductor and contact, each with two interfaces and its own orientation of the contact, which takes the strain. The learned potential PET-MAD chose each cell's endings and arrangement. Our DFT code then relaxed all but the semiconductor's middle in r²SCAN (PAW, 480 eV). A barrier joins r²SCAN's Fermi level to the bulk's HSE06 band edges through the electrostatic potential in that middle, with spin–orbit coupling in the valence edge. It and the interface energy are means of the cell's two interfaces. The interface energy is against the bulk semiconductor and the strained contact, whose strain energy is the learned potential's, at the chemical potentials given, which are in the middle of any range that is left free, and against the pure element for any added atoms. That with no reservoir has each cell at the potentials that favour it least, of those that the two crystals allow. A relaxation has settled once its forces are under 0.12 eV/Å and the next step promises under 0.03 eV, or once they are under 0.35 eV/Å and two steps have gained under 0.03 eV.", "check_against_measurements": {"summary": "This method failed its comparison with measurements on such contacts. Against published electron barriers of 13 contacts on GaN and AlN, it was 1.16 eV off (root mean square), though studies of n-type and p-type layers differ by more than that among themselves. Within one study, the difference between two contacts was 1.00 eV off, which is worse than the 0.42 eV of predicting none. AlGaN₂, BN, most compounds and interface energies are unchecked. That comparison came before the search was made to favour stoichiometric faces, and a rerun of most of its cases was still worse than predicting none. The calculated gaps of GaN and AlN are 3.15 and 5.61 eV, against a measured 3.43 (Liu et al., MRS Proceedings) and 6.02 (Physical Review B 82, 075208, 2010). So these values are this method's, and aren't known to be a real contact's.", "properties": {}}, "notes": ["with one cell, the barrier is that of the arrangement found, and another search could give a different one", "every interface is clean and at 0 K; the search lets the outer 3 to 4 Å of each crystal mix, which for a reactive metal can take up most or all of the contact, as that may be only 11 Å thick", "the search is short and can miss the lowest arrangement, and the barriers have no image lowering or band bending", "the k-mesh is shifted to leave out the zone's centre, so states at a band's very edge aren't sampled; a negative barrier means that the Fermi level lies in the band, and its size is rough", "VASP supplied the band edges' small steps from the k-mesh to the true extrema, and the spin–orbit shift", "in choosing the cells, any more or less N than a stoichiometric face has was priced at whichever end of the semiconductor's range of chemical potentials favours it least"], "electron_barrier_eV": 3.88, "hole_barrier_eV": 1.9, "hse06_band_gap_eV": 5.78, "interface_energy_J_per_m2": 3.57, "interface_energy_with_no_reservoir_J_per_m2": 3.82, "values_are": "means over the cells", "cells_without_a_result": 0, "barrier_standard_error_eV": 0.27, "barrier_standard_error_is": "from the 0.27 eV by which such a contact's cells usually scatter", "chemical_potentials_against_the_elements_eV": {"B": -1.32, "N": -1.32, "La": -0.94, "Ir": -0.19}, "cells": [{"contact_face": "(20-21)", "contact_strains_percent": [4.5, -4.5], "area_angstrom2": 52.2, "formula": "B82Ir31La8N82", "electron_barrier_eV": 3.88, "hole_barrier_eV": 1.9, "interface_energy_J_per_m2": 3.57, "rough_electron_barriers_at_the_semiconductors_upper_and_lower_faces_from_the_field_in_its_middle_eV": [4.01, 3.76], "k_mesh": [6, 4, 1], "largest_force_eV_per_angstrom": 0.303, "relaxation_settled": true, "thickest_mixed_layer_angstrom": 0.2, "contact_atoms": 39, "contact_atoms_over_3.6_angstrom_from_the_semiconductors": 22, "structure_from_the_learned_potential": {"lattice_angstrom": [[-5.11, 0.0, 0.0], [-2.555, -10.22, 0.0], [-0.982, -0.486, 32.531]], "species": ["Ir", "Ir", "Ir", "La", "Ir", "Ir", "Ir", "Ir", "La", "N", "Ir", "Ir", "B", "B", "B", "B", "B", "N", "N", "N", "N", "N", "N", "N", "N", "B", "B", "B", "B", "B", "B", "B", "B", "N", "N", "N", "N", "N", "N", "N", "N", "B", "B", "B", "B", "B", "B", "B", "B", "N", "N", "N", "N", "N", "N", "N", "N", "B", "B", "B", "B", "B", "B", "B", "B", "N", "N", "N", "N", "N", "N", "N", "N", "B", "B", "B", "B", "B", "B", "B", "B", "N", "N", "N", "N", "N", "N", "N", "N", "B", "B", "B", "B", "B", "B", "B", "B", "N", "N", "N", "N", "N", "N", "N", "N", "B", "B", "B", "B", "B", "B", "B", "B", "N", "N", "N", "N", "N", "N", "N", "N", "B", "B", "B", "B", "B", "B", "B", "B", "N", "N", "N", "N", "N", "N", "N", "N", "B", "B", "B", "B", "B", "B", "B", "B", "N", "N", "N", "N", "N", "N", "N", "N", "B", "B", "B", "B", "B", "B", "B", "B", "N", "N", "N", "N", "N", "N", "N", "N", "B", "B", "B", "B", "B", "N", "La", "La", "Ir", "Ir", "Ir", "Ir", "Ir", "Ir", "La", "Ir", "Ir", "Ir", "Ir", "Ir", "La", "Ir", "Ir", "Ir", "Ir", "Ir", "La", "Ir", "Ir", "Ir", "Ir", "Ir", "La", "Ir"], "cartesian_positions_angstrom": [[-6.357, -10.467, -12.612], [-5.111, -3.798, -12.203], [-3.846, -10.245, -12.284], [-2.515, -5.582, -12.102], [-3.632, -8.197, -10.885], [-5.115, -1.633, -10.743], [-2.564, -1.704, -10.649], [-5.075, -5.988, -10.772], [-6.244, -8.972, -10.11], [-2.581, -6.619, -9.866], [-1.244, -3.766, -9.74], [-3.864, -3.814, -9.732], [-1.265, -1.261, -9.013], [-3.85, -1.33, -8.942], [-3.761, -6.411, -8.976], [-6.496, -6.446, -8.96], [-3.768, -8.855, -8.923], [-3.832, -10.166, -8.207], [-1.306, -5.155, -8.153], [-3.84, -5.168, -8.121], [-1.287, -2.459, -8.09], [-3.837, -2.538, -8.084], [-3.834, -0.099, -8.088], [-3.856, -7.67, -8.049], [-6.362, -7.609, -8.035], [-5.129, -5.114, -7.254], [-2.562, -5.095, -7.24], [-5.121, -2.567, -7.217], [-2.558, -2.556, -7.221], [-2.582, 0.001, -7.22], [-5.074, -0.004, -7.216], [-2.513, -7.662, -7.175], [-5.135, -7.66, -7.165], [-2.555, -3.83, -6.325], [-5.122, -3.841, -6.326], [-5.123, -1.275, -6.306], [-2.541, -1.272, -6.304], [-2.546, -8.954, -6.31], [-5.118, -8.957, -6.299], [-2.562, -6.376, -6.294], [-5.108, -6.373, -6.286], [-3.836, -3.838, -5.424], [-3.833, -1.275, -5.409], [-1.282, -3.835, -5.415], [-3.832, -8.948, -5.406], [-3.833, -6.376, -5.401], [-1.275, -1.276, -5.403], [-6.391, -6.376, -5.399], [-6.386, -8.952, -5.396], [-3.836, -2.558, -4.52], [-3.836, -7.664, -4.51], [-6.39, -7.669, -4.51], [-1.284, -5.104, -4.502], [-3.836, -0.004, -4.499], [-3.831, -5.103, -4.504], [-1.277, -2.554, -4.511], [-3.831, -10.222, -4.503], [-5.108, -10.22, -3.602], [-5.111, -7.665, -3.608], [-5.111, -5.106, -3.607], [-2.557, -10.221, -3.599], [-2.558, -7.665, -3.609], [-2.557, -5.106, -3.601], [-2.556, -2.558, -3.612], [-5.11, -2.556, -3.61], [-5.11, -8.942, -2.71], [-5.11, -6.387, -2.71], [-5.11, -3.832, -2.71], [-2.555, -8.942, -2.71], [-2.555, -6.387, -2.71], [-2.555, -3.832, -2.71], [-2.555, -1.278, -2.71], [-5.11, -1.278, -2.71], [-1.278, -1.278, -1.807], [-3.832, -8.942, -1.807], [-3.832, -6.387, -1.807], [-3.832, -1.278, -1.807], [-6.387, -8.942, -1.807], [-6.387, -6.387, -1.807], [-1.278, -3.832, -1.807], [-3.832, -3.832, -1.807], [-1.278, 0.0, -0.903], [-3.832, -7.665, -0.903], [-3.832, -5.11, -0.903], [-3.832, 0.0, -0.903], [-6.387, -7.665, -0.903], [-6.387, -5.11, -0.903], [-1.278, -2.555, -0.903], [-3.832, -2.555, -0.903], [-5.11, -2.555, 0.0], [0.0, 0.0, 0.0], [-2.555, -7.665, 0.0], [-2.555, -2.555, 0.0], [-2.555, 0.0, 0.0], [-5.11, -7.665, 0.0], [-5.11, -5.11, 0.0], [-2.555, -5.11, 0.0], [-5.11, -1.278, 0.903], [-2.555, -8.942, 0.903], [-2.555, -6.387, 0.903], [-2.555, -1.278, 0.903], [-5.11, -8.942, 0.903], [-5.11, -6.387, 0.903], [-5.11, -3.832, 0.903], [-2.555, -3.832, 0.903], [-3.832, -3.832, 1.807], [-3.832, -1.278, 1.807], [-6.387, -8.942, 1.807], [-1.278, -3.832, 1.807], [-1.278, -1.278, 1.807], [-3.832, -8.942, 1.807], [-3.832, -6.387, 1.807], [-6.387, -6.387, 1.807], [-3.832, -2.555, 2.71], [-3.832, 0.0, 2.71], [-6.387, -7.665, 2.71], [-1.278, -2.555, 2.71], [-1.278, 0.0, 2.71], [-3.832, -7.665, 2.71], [-3.832, -5.11, 2.71], [-6.387, -5.11, 2.71], [-2.551, -5.116, 3.609], [-2.555, -2.544, 3.611], [-2.553, 0.005, 3.612], [-5.112, -5.113, 3.607], [-5.109, -2.542, 3.609], [-0.0, 0.004, 3.607], [-2.555, -7.667, 3.606], [-5.107, -7.669, 3.609], [-5.11, -3.827, 4.498], [-5.115, -1.265, 4.51], [-2.553, -1.267, 4.515], [-2.557, -3.829, 4.504], [-5.103, -6.394, 4.512], [-5.104, -8.942, 4.51], [-2.55, -6.398, 4.507], [-2.559, -8.943, 4.508], [-3.836, -1.258, 5.4], [-3.836, -3.829, 5.397], [-1.275, -3.816, 5.398], [-6.384, -8.944, 5.407], [-1.277, -1.248, 5.416], [-3.821, -6.41, 5.406], [-6.384, -6.399, 5.404], [-3.831, -8.952, 5.429], [-3.835, -5.123, 6.289], [-3.842, -2.551, 6.285], [-6.392, -5.095, 6.277], [-3.838, 0.01, 6.299], [-1.284, -2.527, 6.312], [-6.37, -7.679, 6.31], [-3.816, -7.676, 6.334], [-1.285, 0.002, 6.347], [-2.568, -2.495, 7.185], [-5.117, -2.487, 7.186], [-5.108, -5.144, 7.177], [-2.559, -5.138, 7.18], [-2.545, -7.69, 7.234], [-5.077, -7.691, 7.237], [-7.654, -10.202, 7.256], [-5.134, -10.211, 7.261], [-5.106, -3.84, 8.088], [-2.573, -3.835, 8.095], [-2.48, -6.354, 8.078], [-5.127, -6.355, 8.085], [-5.054, -1.273, 8.112], [-2.648, -1.288, 8.124], [-5.148, -8.969, 8.172], [-2.509, -8.964, 8.173], [-1.272, -3.742, 8.848], [-6.354, -6.578, 8.803], [-3.851, -3.673, 8.918], [-6.383, -8.741, 8.905], [-3.864, -1.437, 8.98], [-6.388, -7.596, 9.865], [-1.318, -0.476, 9.974], [-3.743, -7.124, 10.011], [-1.549, -3.631, 10.75], [-3.97, -2.805, 10.726], [-3.796, -0.376, 11.567], [-4.896, -5.096, 11.934], [-2.293, -5.609, 12.257], [-5.989, -7.833, 11.884], [-1.166, -2.425, 13.176], [-3.994, -7.136, 13.404], [-4.901, -9.586, 13.482], [-3.69, -4.168, 14.003], [-2.374, -9.221, 13.564], [-3.769, -1.433, 14.145], [-6.309, -6.172, 14.912], [-0.992, -0.494, 15.452], [-2.327, -2.88, 15.961], [-3.637, -8.064, 15.802], [-4.904, -2.766, 16.153], [-3.814, -5.157, 16.371], [-6.148, -9.821, 16.759], [-0.91, -4.527, 17.877], [-2.334, -6.811, 17.727], [-1.108, -1.327, 17.904], [-4.965, -6.968, 17.777], [-3.6, -8.959, 18.719], [-3.456, -3.07, 18.746], [-6.239, -8.469, 19.532]]}, "structure_relaxed_in_r2scan": {"lattice_angstrom": [[-5.11, 0.0, 0.0], [-2.555, -10.22, 0.0], [-0.991, -0.609, 32.505]], "species": ["Ir", "Ir", "Ir", "La", "Ir", "Ir", "Ir", "Ir", "La", "N", "Ir", "Ir", "B", "B", "B", "B", "B", "N", "N", "N", "N", "N", "N", "N", "N", "B", "B", "B", "B", "B", "B", "B", "B", "N", "N", "N", "N", "N", "N", "N", "N", "B", "B", "B", "B", "B", "B", "B", "B", "N", "N", "N", "N", "N", "N", "N", "N", "B", "B", "B", "B", "B", "B", "B", "B", "N", "N", "N", "N", "N", "N", "N", "N", "B", "B", "B", "B", "B", "B", "B", "B", "N", "N", "N", "N", "N", "N", "N", "N", "B", "B", "B", "B", "B", "B", "B", "B", "N", "N", "N", "N", "N", "N", "N", "N", "B", "B", "B", "B", "B", "B", "B", "B", "N", "N", "N", "N", "N", "N", "N", "N", "B", "B", "B", "B", "B", "B", "B", "B", "N", "N", "N", "N", "N", "N", "N", "N", "B", "B", "B", "B", "B", "B", "B", "B", "N", "N", "N", "N", "N", "N", "N", "N", "B", "B", "B", "B", "B", "B", "B", "B", "N", "N", "N", "N", "N", "N", "N", "N", "B", "B", "B", "B", "B", "N", "La", "La", "Ir", "Ir", "Ir", "Ir", "Ir", "Ir", "La", "Ir", "Ir", "Ir", "Ir", "Ir", "La", "Ir", "Ir", "Ir", "Ir", "Ir", "La", "Ir", "Ir", "Ir", "Ir", "Ir", "La", "Ir"], "cartesian_positions_angstrom": [[-6.427, -10.378, -12.674], [-5.242, -3.803, -12.306], [-3.902, -10.292, -12.318], [-2.572, -5.537, -12.131], [-3.689, -8.156, -10.899], [-5.131, -1.665, -10.777], [-2.569, -1.705, -10.643], [-5.1, -5.959, -10.809], [-6.296, -9.007, -10.108], [-2.561, -6.621, -9.9], [-1.254, -3.762, -9.732], [-3.884, -3.818, -9.72], [-1.242, -1.26, -9.017], [-3.87, -1.326, -8.944], [-3.76, -6.42, -9.005], [-6.486, -6.453, -8.96], [-3.791, -8.841, -8.932], [-3.836, -10.161, -8.219], [-1.295, -5.167, -8.167], [-3.83, -5.183, -8.146], [-1.284, -2.45, -8.094], [-3.832, -2.525, -8.092], [-3.834, -0.09, -8.096], [-3.844, -7.664, -8.062], [-6.358, -7.626, -8.06], [-5.117, -5.124, -7.267], [-2.556, -5.102, -7.254], [-5.12, -2.572, -7.224], [-2.553, -2.543, -7.223], [-2.59, 0.004, -7.221], [-5.072, 0.001, -7.218], [-2.512, -7.663, -7.187], [-5.136, -7.66, -7.18], [-2.554, -3.831, -6.346], [-5.119, -3.848, -6.343], [-5.123, -1.277, -6.315], [-2.549, -1.266, -6.306], [-2.547, -8.951, -6.317], [-5.115, -8.952, -6.307], [-2.555, -6.377, -6.304], [-5.108, -6.376, -6.298], [-3.833, -3.834, -5.435], [-3.836, -1.273, -5.411], [-1.282, -3.839, -5.429], [-3.831, -8.952, -5.412], [-3.832, -6.375, -5.41], [-1.279, -1.279, -5.409], [-6.387, -6.377, -5.406], [-6.388, -8.948, -5.402], [-3.837, -2.557, -4.523], [-3.833, -7.666, -4.519], [-6.388, -7.665, -4.509], [-1.278, -5.105, -4.511], [-3.834, -0.002, -4.504], [-3.834, -5.1, -4.516], [-1.278, -2.561, -4.518], [-3.833, -10.222, -4.51], [-5.109, -10.221, -3.607], [-5.108, -7.665, -3.612], [-5.109, -5.106, -3.611], [-2.559, -10.221, -3.607], [-2.559, -7.665, -3.612], [-2.558, -5.106, -3.612], [-2.557, -2.558, -3.616], [-5.112, -2.558, -3.614], [-5.11, -8.942, -2.71], [-5.11, -6.387, -2.71], [-5.11, -3.832, -2.71], [-2.555, -8.942, -2.71], [-2.555, -6.387, -2.71], [-2.555, -3.832, -2.71], [-2.555, -1.278, -2.71], [-5.11, -1.278, -2.71], [-1.278, -1.278, -1.807], [-3.832, -8.942, -1.807], [-3.832, -6.387, -1.807], [-3.832, -1.278, -1.807], [-6.387, -8.942, -1.807], [-6.387, -6.387, -1.807], [-1.278, -3.832, -1.807], [-3.832, -3.832, -1.807], [-1.278, 0.0, -0.903], [-3.832, -7.665, -0.903], [-3.832, -5.11, -0.903], [-3.832, 0.0, -0.903], [-6.387, -7.665, -0.903], [-6.387, -5.11, -0.903], [-1.278, -2.555, -0.903], [-3.832, -2.555, -0.903], [-5.11, -2.555, 0.0], [0.0, 0.0, 0.0], [-2.555, -7.665, 0.0], [-2.555, -2.555, 0.0], [-2.555, 0.0, 0.0], [-5.11, -7.665, 0.0], [-5.11, -5.11, 0.0], [-2.555, -5.11, 0.0], [-5.11, -1.278, 0.903], [-2.555, -8.942, 0.903], [-2.555, -6.387, 0.903], [-2.555, -1.278, 0.903], [-5.11, -8.942, 0.903], [-5.11, -6.387, 0.903], [-5.11, -3.832, 0.903], [-2.555, -3.832, 0.903], [-3.832, -3.832, 1.807], [-3.832, -1.278, 1.807], [-6.387, -8.942, 1.807], [-1.278, -3.832, 1.807], [-1.278, -1.278, 1.807], [-3.832, -8.942, 1.807], [-3.832, -6.387, 1.807], [-6.387, -6.387, 1.807], [-3.832, -2.555, 2.71], [-3.832, 0.0, 2.71], [-6.387, -7.665, 2.71], [-1.278, -2.555, 2.71], [-1.278, 0.0, 2.71], [-3.832, -7.665, 2.71], [-3.832, -5.11, 2.71], [-6.387, -5.11, 2.71], [-2.555, -5.11, 3.613], [-2.554, -2.552, 3.612], [-2.554, 0.004, 3.612], [-5.11, -5.115, 3.613], [-5.111, -2.553, 3.61], [-0.002, 0.005, 3.614], [-2.556, -7.667, 3.612], [-5.108, -7.669, 3.611], [-5.104, -3.831, 4.509], [-5.114, -1.273, 4.508], [-2.558, -1.271, 4.509], [-2.557, -3.829, 4.513], [-5.108, -6.396, 4.516], [-5.096, -8.943, 4.515], [-2.559, -6.393, 4.515], [-2.559, -8.94, 4.517], [-3.837, -1.251, 5.41], [-3.832, -3.825, 5.413], [-1.274, -3.833, 5.404], [-6.381, -8.951, 5.412], [-1.282, -1.265, 5.418], [-3.833, -6.392, 5.418], [-6.388, -6.395, 5.41], [-3.828, -8.957, 5.439], [-3.835, -5.113, 6.31], [-3.837, -2.54, 6.297], [-6.39, -5.1, 6.298], [-3.832, 0.01, 6.316], [-1.281, -2.543, 6.316], [-6.384, -7.679, 6.307], [-3.831, -7.672, 6.337], [-1.282, -0.012, 6.349], [-2.564, -2.499, 7.199], [-5.113, -2.497, 7.197], [-5.108, -5.145, 7.196], [-2.561, -5.142, 7.196], [-2.558, -7.692, 7.229], [-5.097, -7.695, 7.236], [-7.655, -10.224, 7.261], [-5.126, -10.228, 7.267], [-5.106, -3.834, 8.093], [-2.576, -3.832, 8.093], [-2.496, -6.36, 8.094], [-5.145, -6.363, 8.104], [-5.053, -1.295, 8.14], [-2.629, -1.303, 8.149], [-5.142, -8.976, 8.175], [-2.513, -8.971, 8.171], [-1.278, -3.735, 8.846], [-6.376, -6.578, 8.81], [-3.85, -3.665, 8.927], [-6.381, -8.787, 8.904], [-3.848, -1.385, 9.021], [-6.398, -7.623, 9.86], [-1.281, -0.503, 9.97], [-3.787, -7.302, 9.913], [-1.503, -3.737, 10.752], [-3.942, -3.004, 10.796], [-3.784, -0.488, 11.458], [-4.942, -5.224, 11.926], [-2.325, -5.746, 12.177], [-6.051, -8.003, 11.87], [-1.206, -2.439, 13.166], [-4.043, -7.268, 13.292], [-5.024, -9.701, 13.57], [-3.724, -4.415, 14.021], [-2.456, -9.439, 13.625], [-3.767, -1.688, 13.969], [-6.327, -6.301, 14.845], [-1.162, -0.6, 15.61], [-2.429, -3.024, 15.897], [-3.701, -8.178, 15.647], [-4.995, -2.934, 15.964], [-3.896, -5.288, 16.395], [-6.255, -10.005, 16.711], [-1.02, -4.703, 17.766], [-2.404, -7.063, 17.634], [-1.165, -1.749, 17.938], [-5.022, -7.176, 17.698], [-3.698, -8.909, 19.042], [-3.624, -3.177, 18.692], [-6.278, -8.603, 19.525]]}}], "notes_on_the_results": {"notes": ["the search could add or remove atoms at the chemical potentials given, as if from a reservoir, and the interface energy includes what that gained; had the two crystals been their only source, with pure elements left over, the same cells would give 3.82 J/m², or less if those elements reacted in turn"]}, "run_times": ["structure search with the learned potential PET-MAD (203 atoms): 1,202 s on 16 vCPUs (AMD EPYC).", "r²SCAN relaxation in our DFT code (203 atoms): 573 s on 16 vCPUs (AMD EPYC).", "r²SCAN single point in our DFT code (203 atoms): 1,164 s on 16 vCPUs (AMD EPYC)."]}